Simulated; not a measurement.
{"formula": "NiPt2", "space_group": "Pm", "property": "band gap", "method": {"name": "HSE06, without phonons or spin–orbit coupling", "program": "dft", "known_error": "In our tests HSE06 closed several narrow gaps, of up to 0.3 eV, and an optical one of 0.75 eV. A zero can also be false where the real crystal has a lower symmetry."}, "notes": ["The remaining notes are on the crystal's structure and ground state.", "r²SCAN can give a metal moments that are too large, or that the real one lacks, and can choose the wrong order."], "caution": "The crystal's structure or ground state is in some doubt; see the notes after the results.", "values": {"band_gap_eV": 0.0}, "structure": {"cell": {"a": 6.071, "b": 3.818, "c": 7.652, "beta": 108.64}, "sites": [["Ni", "1a", 0, 0, 0], ["Ni", "1a", 0.3321, 0, 0.8408], ["Ni", "1a", 0.6622, 0, 0.1621], ["Ni", "1b", 0.9923, 0.5, 0.7494], ["Pt", "1a", 0.0033, 0, 0.5131], ["Pt", "1a", 0.3335, 0, 0.3266], ["Pt", "1a", 0.6767, 0, 0.6802], ["Pt", "1b", 0.3129, 0.5, 0.0622], ["Pt", "1b", 0.3311, 0.5, 0.5984], ["Pt", "1b", 0.6678, 0.5, 0.4144], ["Pt", "1b", 0.6708, 0.5, 0.9266], ["Pt", "1b", 0.9955, 0.5, 0.2464]], "relaxed_in": "r²SCAN", "starting_structure": "a calculated one from the Alexandria database"}, "ground_state": {"method": "r²SCAN", "program": "dft", "energy_above_hull_meV_per_atom": 51, "band_gap_eV": 0.0, "band_gap_with_spin_orbit_eV": 0.0, "magnetic_order": "ferromagnetic"}, "notes_on_the_results": {"notes": ["Neither spin has a gap at the Fermi level in HSE06.", "The remaining notes are on the crystal's structure and ground state.", "The crystal lies 51 meV per atom above another structure of this formula, one from Alexandria in space group I4/mmm."]}, "run_times": {"this_property": ["HSE06 single point with band energies (12 atoms, 96 k-points, bands at 15 k-points, spin-polarised): 5.1 min on 16 vCPUs (Intel Xeon).", "HSE06 single point (12 atoms, 96 k-points, spin-polarised): 2.8 min on 16 vCPUs (Intel Xeon).", "Together these used 2.1 vCPU-hours."]}}